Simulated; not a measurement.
{"formula": "SrMg6Ag4", "space_group": "P-6m2", "property": "Bader charges", "method": {"name": "r²SCAN, with Bader's analysis of the density", "program": "our DFT code", "known_error": "In our tests on over 100 crystals, our DFT code's and VASP's mean charges of an element differed by 0.01 e in the median, and by about 0.3 e at most, in perchlorates, where our DFT code's match a calculation with all the electrons."}, "notes": ["Sites are numbered by element in the order of the structure's list, and are given only where an element's atoms differ by 0.05 e or more.", "A Bader charge is not an oxidation state: in a salt it's usually smaller, and in an alloy it also counts how the atoms share the space.", "Our own script averages the atoms' charges, and gives any maximum of the density on a bond between two like atoms of a non-metal or metalloid to those atoms.", "Electrons between the atoms, as in an electride, count as an atom's unless the density has a maximum there."], "structure": {"cell": {"a": 7.889, "c": 4.513}, "sites": [["Sr", "1a", 0, 0, 0], ["Mg", "3j", 0.5331, 0.4669, 0], ["Mg", "3k", 0.2031, 0.7969, 0.5], ["Ag", "1c", "1/3", "2/3", 0], ["Ag", "3k", 0.7926, 0.2074, 0.5]], "relaxed_in": "r²SCAN", "starting_structure": "a calculated one from the Alexandria database"}, "values": {"mean_charges_e": {"Sr": 1.36, "Mg": 1.36, "Ag": -2.39}, "charges_of_unlike_sites_e": {"Mg1": 1.4, "Mg2": 1.33, "Ag1": -3.29, "Ag2": -2.09}, "mean_basin_volumes_Å3": {"Sr": 22.1, "Mg": 8.8, "Ag": 42.1}}, "ground_state": {"method": "r²SCAN", "program": "our DFT code", "energy_above_hull_meV_per_atom": 33, "magnetic_order": "none"}, "run_times": {"this_property": ["Our DFT code, r²SCAN single point with Bader charges (11 atoms, 539 k-points): 32 s on 4 vCPUs (AMD EPYC)."]}}